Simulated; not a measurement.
{"series": "Ions by the loss of F from SnF(OH)ₙ, in the gas", "what_changes": "the number of OH ligands, n", "about": "These values are gathered from the members' own records, and the series may have further members that aren't given here. A pair of members is compared in the methods that have both. The methods disagree on it if two put it in opposite orders, each by more than any stated margin, and it's otherwise too close to tell if one is within that margin. Signs are counted likewise. A percentage is null where the mean size is within the margin. Agreement between methods doesn't show that they're right.", "quantities": [{"quantity": "the threshold at 0 K of dissociative attachment, with the electron on what is lost, in eV", "methods_and_checks": ["A threshold is the least energy that an electron has to bring for the parts at rest, with no barrier or resonance calculated, and a negative one means that the step gives out energy. Single points in PySCF, in a triple-zeta basis with diffuse functions (quadruple zeta for CCSD(T)), on ωB97X-D3(BJ) structures, with a shared spin–orbit shift and, unless the value is vertical, zero-point energy. A member may never have been made. Each ion has the lowest form that any start reached. Other isomers weren't searched for, and may lie lower. Thresholds of attachment aren't checked against measurements."], "members": [{"member": "e⁻ + SnF → Sn + F⁻", "note": "One determinant may give only part of the spin–orbit lowering of the free Sn, so thresholds that produce it may be too high.", "ωB97M-V": 1.59, "PBE0-D3(BJ)": 1.6, "r²SCAN-D4": 1.69, "B2GP-PLYP-D3(BJ)": 1.55, "CCSD(T)": 1.55}, {"member": "e⁻ + SnF(OH) → Sn(OH) + F⁻", "ωB97M-V": 1.98, "PBE0-D3(BJ)": 1.97, "r²SCAN-D4": 2.05, "B2GP-PLYP-D3(BJ)": 1.94, "CCSD(T)": 2.0}, {"member": "e⁻ + SnF(OH)2 → Sn(OH)2 + F⁻", "ωB97M-V": -0.46, "PBE0-D3(BJ)": -0.34, "r²SCAN-D4": -0.21, "B2GP-PLYP-D3(BJ)": -0.57, "CCSD(T)": -0.49}, {"member": "e⁻ + SnF(OH)3 → Sn(OH)3 + F⁻", "ωB97M-V": 1.46, "PBE0-D3(BJ)": 1.42, "r²SCAN-D4": 1.42, "B2GP-PLYP-D3(BJ)": 1.41, "CCSD(T)": 1.59}], "agreement": {"margin": 0.05, "all methods": {"on_each_member's_sign": {"agree": 4, "disagree": 0}, "on_each_pair's_order": {"agree": 5, "disagree": 0, "too_close_to_tell": 1}}, "PBE0-D3(BJ) against ωB97M-V": {"on_each_member's_sign": {"agree": 4, "disagree": 0}, "on_each_pair's_order": {"agree": 6, "disagree": 0}, "mean_difference": 0.02, "mean_absolute_difference_as_percent_of_the_mean_size": 3.3, "mean_absolute_difference_in_changes_between_members_as_percent_of_their_mean_size": 6.7}, "r²SCAN-D4 against ωB97M-V": {"on_each_member's_sign": {"agree": 4, "disagree": 0}, "on_each_pair's_order": {"agree": 6, "disagree": 0}, "mean_difference": 0.095, "mean_absolute_difference_as_percent_of_the_mean_size": 8.4, "mean_absolute_difference_in_changes_between_members_as_percent_of_their_mean_size": 12.1}, "B2GP-PLYP-D3(BJ) against ωB97M-V": {"on_each_member's_sign": {"agree": 4, "disagree": 0}, "on_each_pair's_order": {"agree": 6, "disagree": 0}, "mean_difference": -0.06, "mean_absolute_difference_as_percent_of_the_mean_size": 4.4, "mean_absolute_difference_in_changes_between_members_as_percent_of_their_mean_size": 3.0}, "CCSD(T) against ωB97M-V": {"on_each_member's_sign": {"agree": 4, "disagree": 0}, "on_each_pair's_order": {"agree": 5, "disagree": 0, "too_close_to_tell": 1}, "mean_difference": 0.02, "mean_absolute_difference_as_percent_of_the_mean_size": 4.0, "mean_absolute_difference_in_changes_between_members_as_percent_of_their_mean_size": 7.5}}}, {"quantity": "the threshold at 0 K of dissociative ionisation, in eV", "methods_and_checks": ["A threshold is the least energy that an electron has to bring for the parts at rest, with no barrier or resonance calculated, and a negative one means that the step gives out energy. Single points in PySCF, in a triple-zeta basis with diffuse functions (quadruple zeta for CCSD(T)), on ωB97X-D3(BJ) structures, with a shared spin–orbit shift and, unless the value is vertical, zero-point energy. A member may never have been made. Each ion has the lowest form that any start reached. Other isomers weren't searched for, and may lie lower. The check that follows covers only the members that are marked as within it. On 16 measured thresholds of dissociative ionisation (of halomethanes, three hydrides and three carbonyls), ωB97M-V is off by a mean of 0.25 eV (2.1%), which passes the limit of 3% that was set beforehand, as do its trends."], "members": [{"member": "e⁻ + SnF → Sn⁺ + F + 2 e⁻", "ωB97M-V": 11.97, "PBE0-D3(BJ)": 11.97, "r²SCAN-D4": 12.23, "B2GP-PLYP-D3(BJ)": 11.96, "CCSD(T)": 12.03}, {"member": "e⁻ + SnF(OH) → Sn(OH)⁺ + F + 2 e⁻", "ωB97M-V": 12.0, "PBE0-D3(BJ)": 11.93, "r²SCAN-D4": 12.13, "B2GP-PLYP-D3(BJ)": 11.96, "CCSD(T)": 12.06}, {"member": "e⁻ + SnF(OH)2 → Sn(OH)2⁺ + F + 2 e⁻", "ωB97M-V": 12.35, "PBE0-D3(BJ)": 12.2, "r²SCAN-D4": 12.34, "B2GP-PLYP-D3(BJ)": 12.29, "CCSD(T)": 12.43}, {"member": "e⁻ + SnF(OH)3 → Sn(OH)3⁺ + F + 2 e⁻", "ωB97M-V": 12.86, "PBE0-D3(BJ)": 12.71, "r²SCAN-D4": 12.86, "B2GP-PLYP-D3(BJ)": 12.82, "CCSD(T)": 12.95}], "agreement": {"margin": 0.05, "all methods": {"on_each_member's_sign": {"agree": 4, "disagree": 0}, "on_each_pair's_order": {"agree": 5, "disagree": 0, "too_close_to_tell": 1}}, "PBE0-D3(BJ) against ωB97M-V": {"on_each_member's_sign": {"agree": 4, "disagree": 0}, "on_each_pair's_order": {"agree": 5, "disagree": 0, "too_close_to_tell": 1}, "mean_difference": -0.0925, "mean_absolute_difference_as_percent_of_the_mean_size": 0.8, "mean_absolute_difference_in_changes_between_members_as_percent_of_their_mean_size": 17.5}, "r²SCAN-D4 against ωB97M-V": {"on_each_member's_sign": {"agree": 4, "disagree": 0}, "on_each_pair's_order": {"agree": 5, "disagree": 0, "too_close_to_tell": 1}, "mean_difference": 0.095, "mean_absolute_difference_as_percent_of_the_mean_size": 0.8, "mean_absolute_difference_in_changes_between_members_as_percent_of_their_mean_size": 31.1}, "B2GP-PLYP-D3(BJ) against ωB97M-V": {"on_each_member's_sign": {"agree": 4, "disagree": 0}, "on_each_pair's_order": {"agree": 5, "disagree": 0, "too_close_to_tell": 1}, "mean_difference": -0.0375, "mean_absolute_difference_as_percent_of_the_mean_size": 0.3, "mean_absolute_difference_in_changes_between_members_as_percent_of_their_mean_size": 5.0}, "CCSD(T) against ωB97M-V": {"on_each_member's_sign": {"agree": 4, "disagree": 0}, "on_each_pair's_order": {"agree": 5, "disagree": 0, "too_close_to_tell": 1}, "mean_difference": 0.0725, "mean_absolute_difference_as_percent_of_the_mean_size": 0.6, "mean_absolute_difference_in_changes_between_members_as_percent_of_their_mean_size": 3.6}}}, {"quantity": "the threshold at 0 K of dissociative attachment, with the electron on what remains, in eV", "methods_and_checks": ["A threshold is the least energy that an electron has to bring for the parts at rest, with no barrier or resonance calculated, and a negative one means that the step gives out energy. Single points in PySCF, in a triple-zeta basis with diffuse functions (quadruple zeta for CCSD(T)), on ωB97X-D3(BJ) structures, with a shared spin–orbit shift and, unless the value is vertical, zero-point energy. A member may never have been made. Each ion has the lowest form that any start reached. Other isomers weren't searched for, and may lie lower. Thresholds of attachment aren't checked against measurements."], "members": [{"member": "e⁻ + SnF → Sn⁻ + F", "ωB97M-V": 3.81, "PBE0-D3(BJ)": 3.57, "r²SCAN-D4": 3.62, "B2GP-PLYP-D3(BJ)": 3.78, "CCSD(T)": 3.66}, {"member": "e⁻ + SnF(OH) → Sn(OH)⁻ + F", "ωB97M-V": 4.52, "PBE0-D3(BJ)": 4.29, "r²SCAN-D4": 4.37, "B2GP-PLYP-D3(BJ)": 4.51, "CCSD(T)": 4.48}, {"member": "e⁻ + SnF(OH)2 → Sn(OH)2⁻ + F", "ωB97M-V": 2.36, "PBE0-D3(BJ)": 2.31, "r²SCAN-D4": 2.47, "B2GP-PLYP-D3(BJ)": 2.3, "CCSD(T)": 2.33}, {"member": "e⁻ + SnF(OH)3 → Sn(OH)3⁻ + F", "ωB97M-V": 1.79, "PBE0-D3(BJ)": 1.78, "r²SCAN-D4": 1.86, "B2GP-PLYP-D3(BJ)": 1.75, "CCSD(T)": 1.88}], "agreement": {"margin": 0.05, "all methods": {"on_each_member's_sign": {"agree": 4, "disagree": 0}, "on_each_pair's_order": {"agree": 6, "disagree": 0}}, "PBE0-D3(BJ) against ωB97M-V": {"on_each_member's_sign": {"agree": 4, "disagree": 0}, "on_each_pair's_order": {"agree": 6, "disagree": 0}, "mean_difference": -0.132, "mean_absolute_difference_as_percent_of_the_mean_size": 4.2, "mean_absolute_difference_in_changes_between_members_as_percent_of_their_mean_size": 9.0}, "r²SCAN-D4 against ωB97M-V": {"on_each_member's_sign": {"agree": 4, "disagree": 0}, "on_each_pair's_order": {"agree": 6, "disagree": 0}, "mean_difference": -0.04, "mean_absolute_difference_as_percent_of_the_mean_size": 4.2, "mean_absolute_difference_in_changes_between_members_as_percent_of_their_mean_size": 11.6}, "B2GP-PLYP-D3(BJ) against ωB97M-V": {"on_each_member's_sign": {"agree": 4, "disagree": 0}, "on_each_pair's_order": {"agree": 6, "disagree": 0}, "mean_difference": -0.035, "mean_absolute_difference_as_percent_of_the_mean_size": 1.1, "mean_absolute_difference_in_changes_between_members_as_percent_of_their_mean_size": 1.7}, "CCSD(T) against ωB97M-V": {"on_each_member's_sign": {"agree": 4, "disagree": 0}, "on_each_pair's_order": {"agree": 6, "disagree": 0}, "mean_difference": -0.0325, "mean_absolute_difference_as_percent_of_the_mean_size": 2.5, "mean_absolute_difference_in_changes_between_members_as_percent_of_their_mean_size": 7.6}}}]}